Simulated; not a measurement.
{"title": "First ligand exchange, on hydroxylated β-Ga₂O₃(010), with 5.8 terminal OH and 5.8 bridging OH per nm²: Hf(NMe₂)₄ binds at O–H and loses NMe₂ as HNMe₂", "sort": "first ligand exchange", "process": "Steps of this sort occur in a precursor's half-cycle of atomic layer deposition. These molecules and this surface are one of many combinations that were calculated for comparison, and need not be a working process.", "equation": "O–H* + Hf(NMe₂)₄ → O–Hf(NMe₂)₃* + HNMe₂", "notation": "A star marks what is bound to the surface. NMe₂ is dimethylamido.", "surface": "hydroxylated β-Ga₂O₃(010), with 5.8 terminal OH and 5.8 bridging OH per nm²", "molecules": ["Hf(NMe₂)₄, tetrakis(dimethylamido)hafnium (TDMAH)", "HNMe₂, dimethylamine"], "series": [{"series": "on several surfaces: Hf(NMe₂)₄ binds at X–H and loses NMe₂ as HNMe₂", "what_changes": "the surface", "here": "hydroxylated β-Ga₂O₃(010), with 5.8 terminal OH and 5.8 bridging OH per nm²"}, {"series": "on hydroxylated β-Ga₂O₃(010), with 5.8 terminal OH and 5.8 bridging OH per nm²: M(NMe₂)₄ binds at O–H and loses NMe₂ as HNMe₂", "what_changes": "the central atom M", "here": "Hf"}, {"series": "on hydroxylated β-Ga₂O₃(010), with 5.8 terminal OH and 5.8 bridging OH per nm²: HfL₄ binds at O–H and loses L as HL", "what_changes": "the ligand L", "here": "NMe₂"}], "method": {"slab": "The slab was cut from the bulk crystal, with 6 planes, of which the lowest 2 are held. Water was split on it, at places that were sought with the learned potential PET-MAD and ranked in r²SCAN+rVV10. Its back has the same ending, which is held too. The cell has r²SCAN+rVV10's own lattice constants. For this record DFT relaxed all but the 64 held atoms of the slab's 168 (Ga₄₈H₃₂O₈₈), in a periodic cell of 11.59 by 12.21 Å at 104° (1.37 nm²) that is 30 Å high.", "dft": "Plane-wave PAW DFT in our DFT code, with a cutoff of 540 eV (around which the plane waves fade out), the Γ point alone, Gaussian smearing of 0.01 eV and a dipole correction. Each gas is one molecule in a box, at the same cutoff. Structures were converged on r²SCAN+rVV10's own forces, to 0.03 eV/Å unless a doubt says otherwise, by our optimiser, in which a learned potential only chooses the next point. Each energy is then a single point with a search for lower electronic states, magnetic ones included. The values in HSE06-D3(BJ), rev-vdW-DF2 and RPBE are such single points on r²SCAN+rVV10's structures, and not those methods' own minima or saddles. RPBE has no dispersion term, so can put a state that dispersion binds, as it does a large adsorbed molecule, far too high.", "search": "Paths were searched with the potential PET-MAD (PET-MAD-S 1.6, learned from r²SCAN without spin), with D3(BJ) added. From 32 choices of reacting atoms it relaxed 224 poses with the bonds half made, tried to climb from 32 of them to saddles, and drove the bonds from 20 other starts, and found 44 paths, repeats included. The choices were of these sorts: at an OH bonded to one Ga, with that group's own hydrogen; at an OH bonded to one Ga, with the proton of a neighbour, an OH bonded to one Ga; at an OH bonded to one Ga, with the proton of a neighbour, an OH bonded to two Ga; at an OH bonded to two Ga, with that group's own hydrogen, from a start that also touches an OH bonded to one Ga; at an OH bonded to one Ga, with that group's own hydrogen, from a start that also touches an OH bonded to two Ga. A second learned potential made 192 further searches for saddles and relaxed 200 poses of the adsorbed gas. The path that is given began as the second potential's proposal. 5 of the lowest paths were then tried in DFT. The record gives one that runs downhill from the gas if there is one, and otherwise the lowest, preferring those without side reactions. Each saddle has a negative curvature in DFT, and was followed down on both sides. A lower path, or another reaction altogether, may exist. Any barrier between the gas and the path's start wasn't searched for in DFT.", "zero_point_terms": "They are harmonic, from the vibrations of 20 atoms at and around the reacting bonds, with all the others held. Each is for r²SCAN+rVV10's own states, and needn't suit a method whose value is between others. None is given for a value whose free molecule isn't wholly among those atoms.", "warnings": "The optimiser's points go through the program's interface for dynamics, which can warn of a trajectory's energy whenever the search jumps to an unrelated structure. A real change of electronic state at a given structure shows against its single point, and is then listed as a doubt."}, "known_errors": ["This sort of step missed our check against measurements. Against 4 measured apparent activation energies, of silanes with silica's OH and of water with Al–CH₃, with zero-point terms added, r²SCAN+rVV10 was off by 0.27 eV on average (31% of their mean size), and too low in 2. On the same structures the error was 0.26 eV (30%) in HSE06-D3(BJ), 0.28 eV (33%) in rev-vdW-DF2, 0.48 eV (56%) in RPBE. Of 5 differences over 0.3 eV between those cases, r²SCAN+rVV10 had the right sign in 3, and was off by 0.45 eV (55%) on average. One reference was measured in supercritical CO₂, and one is our slope through two measured rates. No barrier of a metal precursor, or on a nitride, was checked. As a rough test of energies, one molecule's ligand exchanges in r²SCAN+rVV10 released this share of a whole cycle's measured heat, which includes the film's condensation: 72% for Al₂O₃.", "In 97 random steps of this kind, searched with one potential, a second search with twice the tries found a path more than 0.1 eV lower, or one with no barrier, in 16, where barriers averaged 0.9 eV. Three slower ones hadn't ended, and neither search can find a mechanism that wasn't among its routes.", "On our structures, mostly of non-metals, VASP's single points repeated 133 of r²SCAN+rVV10's barriers to 0.008 eV on average (1% of their mean size), and 159 reaction energies to 0.012 eV (1%). A finer k-mesh moved such values by under 0.01 eV on average (under 1%), and by 0.17 eV at most.", "Energies are electronic ones, extrapolated to no smearing, with no zero-point, thermal or entropy terms and no spin–orbit coupling. They hold for this slab and coverage, and the slab's size wasn't varied for this case."], "doubts": ["Some of these results are doubtful; see the notes after them."], "reacting_bonds": {"site_and_mechanism": "at an OH bonded to one Ga, with that group's own hydrogen, from a start that also touches an OH bonded to two Ga (as the search began, since a pair that it drew together doesn't meet on the path)", "bonds_to_form": ["H162–N171", "Hf169–O156"], "bonds_to_break": ["O156–H162"], "pairs_that_the_search_drew_together": ["Hf169–O138"], "bonds_free_to_break_or_stay": ["Hf169–N171"]}, "outcome": "One saddle was found on the path. The path's largest rise is from the path's end to the products apart.", "values": [{"quantity": "barrier, with further reactions", "definition": "The energy of the saddle less that of the path's start. It isn't that of the equation as written, since other bonds have changed too (in the path's start, Ga126–N198 and O154–Hf169 formed, and Hf169–N198 parted).", "eV": {"r²SCAN+rVV10": 0.17, "HSE06-D3(BJ)": 0.14, "rev-vdW-DF2": 0.15, "RPBE": 0.21}, "agreement": "The slab's 3 methods with dispersion span 0.03 eV, or 18% of r²SCAN+rVV10's value.", "zero_point_term_to_add_eV": {"r²SCAN+rVV10": -0.07}}, {"quantity": "saddle's energy from the gas", "definition": "The energy of the saddle less that of the reactants apart. It's negative where the saddle lies below the gas's level.", "eV": {"r²SCAN+rVV10": -1.74, "HSE06-D3(BJ)": -1.62, "rev-vdW-DF2": -1.37, "RPBE": 1.06}, "agreement": "The slab's 3 methods with dispersion agree on the sign, and span 0.37 eV, or 21% of r²SCAN+rVV10's value. RPBE, without dispersion, has the opposite sign to r²SCAN+rVV10."}, {"quantity": "reverse barrier, with further reactions", "definition": "The energy of the saddle less that of the path's end. It isn't that of the equation as written, since other bonds have changed too (in the path's end, Ga126–N198 and O154–Hf169 formed, and Hf169–N198 parted).", "eV": {"r²SCAN+rVV10": 0.88, "HSE06-D3(BJ)": 0.89, "rev-vdW-DF2": 0.86, "RPBE": 0.9}, "agreement": "The slab's 3 methods with dispersion span 0.03 eV, or 3% of r²SCAN+rVV10's value.", "zero_point_term_to_add_eV": {"r²SCAN+rVV10": -0.13}}, {"quantity": "largest rise, with further reactions", "definition": "Each method's own largest rise from one state to a later one, between the reactants and the products, among the states that it calculated. In r²SCAN+rVV10 it's from the path's end to the products apart. It isn't that of the equation as written, since other bonds have changed too (in the surface after the step, Ga126–N198 and O154–Hf169 formed, and Hf169–N198 parted; in the path's end, Ga126–N198 and O154–Hf169 formed, and Hf169–N198 parted).", "eV": {"r²SCAN+rVV10": 0.96, "HSE06-D3(BJ)": 0.86, "rev-vdW-DF2": 0.82, "RPBE": 1.06}, "agreement": "The slab's 3 methods with dispersion span 0.14 eV, or 15% of r²SCAN+rVV10's value.", "zero_point_term_to_add_eV": {"r²SCAN+rVV10": -0.08}}, {"quantity": "reaction energy, with further reactions", "definition": "The energy of the products apart less that of the reactants apart. It's negative where the step releases energy. The surface after was relaxed from this path's end, and may not be in its lowest form. It isn't that of the equation as written, since other bonds have changed too (in the surface after the step, Ga126–N198 and O154–Hf169 formed, and Hf169–N198 parted).", "eV": {"r²SCAN+rVV10": -1.67, "HSE06-D3(BJ)": -1.65, "rev-vdW-DF2": -1.41, "RPBE": -0.03}, "agreement": "The slab's 3 methods with dispersion agree on the sign, and span 0.26 eV, or 16% of r²SCAN+rVV10's value."}, {"quantity": "reaction energy to the lowest product found", "definition": "The same equation's energy, to the lowest product of a separate search over sites and conformers, which a learned potential proposed and DFT relaxed. No path to that product was calculated. This case's series take this value. Its route or site, before it relaxed: at an OH bonded to two Ga, with that group's own hydrogen, from a start that also touches an OH bonded to one Ga. In it O138 is bonded to Ga118, Ga126 and Hf169; O156 is bonded to H162, Ga128 and Hf169; Hf169 is bonded to N198, N171, O156, O138, O154, N189 and O136.", "eV": {"r²SCAN+rVV10": -2.43, "HSE06-D3(BJ)": -2.35, "rev-vdW-DF2": -1.92, "RPBE": 0.13}, "agreement": "The slab's 3 methods with dispersion agree on the sign, and span 0.51 eV, or 21% of r²SCAN+rVV10's value. RPBE, without dispersion, has the opposite sign to r²SCAN+rVV10."}, {"quantity": "reaction energy before anything leaves, with further reactions", "definition": "The energy of the path's end less that of the reactants apart. It isn't that of the equation as written, since other bonds have changed too (in the path's end, Ga126–N198 and O154–Hf169 formed, and Hf169–N198 parted).", "eV": {"r²SCAN+rVV10": -2.63, "HSE06-D3(BJ)": -2.51, "rev-vdW-DF2": -2.23, "RPBE": 0.16}, "agreement": "The slab's 3 methods with dispersion agree on the sign, and span 0.40 eV, or 15% of r²SCAN+rVV10's value. RPBE, without dispersion, has the opposite sign to r²SCAN+rVV10."}, {"quantity": "desorption energy of what leaves, with further reactions", "definition": "The energy of the products apart less that of the path's end. It includes the surface's relaxation afterwards, and no barrier to it was searched for. It isn't that of the equation as written, since other bonds have changed too (in the surface after the step, Ga126–N198 and O154–Hf169 formed, and Hf169–N198 parted; in the path's end, Ga126–N198 and O154–Hf169 formed, and Hf169–N198 parted).", "eV": {"r²SCAN+rVV10": 0.96, "HSE06-D3(BJ)": 0.86, "rev-vdW-DF2": 0.82, "RPBE": -0.19}, "agreement": "The slab's 3 methods with dispersion agree on the sign, and span 0.14 eV, or 15% of r²SCAN+rVV10's value. RPBE, without dispersion, has the opposite sign to r²SCAN+rVV10.", "zero_point_term_to_add_eV": {"r²SCAN+rVV10": -0.08}}], "notes": ["No rate is given, since the barrier or the vibrations that were calculated don't support one."], "states": {"about": "All of these are r²SCAN+rVV10's, unless a key names another method. An atom's number is its place in the cell, and a bonded neighbour is any atom within about 1.3 times the sum of the covalent radii, which at a saddle can be a mere contact. Energies count from the surface before the step, with any arriving gas far away. An imaginary wavenumber is from DFT's curvature along a direction that the optimiser's model gave, so its size is a lower limit. Stiff vibrations are the harmonic ones above 1300 cm⁻¹, of the atoms around the reacting bonds alone. A slab's gap and edges are those of the whole thin slab at its k-points, surface states and underside included, so they aren't the material's own. Where a molecule has no bound empty level, its LUMO is a state of its box. The dipole is the whole cell's, and is positive where its positive end is on top.", "in_order": [{"state": "the surface before the step", "is": "a minimum", "lengths_Å": {"O156–H162": 0.96}, "stiff_vibrations_per_cm": [2995, 3828], "bonded_neighbours_Å": {"O138": "H150 1.00, Ga118 1.88, Ga126 1.93", "O156": "H162 0.96, Ga128 1.86", "H162": "O156 0.96"}, "bader_charges_e": {"O138": -1.3, "O156": -1.25, "H162": 0.57}, "gap_eV": {"r²SCAN+rVV10": 3.46, "HSE06-D3(BJ)": 4.69}, "band_edges_from_the_vacuum_eV": {"r²SCAN+rVV10": {"highest_filled": -6.92, "lowest_empty": -3.46}, "HSE06-D3(BJ)": {"highest_filled": -7.78, "lowest_empty": -3.09}}, "dipole_e_Å": -0.04}, {"state": "the arriving gas", "is": "a molecule of HfC₈H₂₄N₄", "lengths_Å": {"Hf169–N171": 2.03}, "bonded_neighbours_Å": {"Hf169": "N171 2.03, N189 2.03, N198 2.04, N180 2.04", "N171": "C172 1.44, C170 1.45, Hf169 2.03"}, "bader_charges_e": {"Hf169": 2.4, "N171": -1.27}, "homo_lumo_gap_eV": {"r²SCAN+rVV10": 4.44, "HSE06-D3(BJ)": 4.79}}, {"state": "the path's start", "is": "a minimum", "energy_eV": -1.91, "lengths_Å": {"H162–N171": 2.45, "Hf169–O156": 2.33, "O156–H162": 0.97, "Hf169–O138": 3.79, "Hf169–N171": 2.09}, "bonded_neighbours_Å": {"O138": "H150 0.99, Ga118 1.84, Ga126 1.96", "O156": "H162 0.97, Ga128 1.92, Hf169 2.33", "H162": "O156 0.97", "Hf169": "N189 2.05, N180 2.07, N171 2.09, N198 2.65, O154 2.17, O156 2.33", "N171": "C172 1.44, C170 1.45, Hf169 2.09"}, "bader_charges_e": {"O138": -1.3, "O156": -1.28, "H162": 0.59, "Hf169": 2.53, "N171": -1.25, "sum over the atoms from the gas": 0.17}, "gap_eV": {"r²SCAN+rVV10": 1.09, "HSE06-D3(BJ)": 2.02}, "dipole_e_Å": -0.11, "other_bonds_since_the_reactants": "Ga126–N198 and O154–Hf169 formed, and Ga126–O154 and Hf169–N198 parted"}, {"state": "the saddle", "is": "a saddle", "energy_eV": -1.74, "lengths_Å": {"H162–N171": 1.56, "Hf169–O156": 2.25, "O156–H162": 1.06, "Hf169–O138": 3.72, "Hf169–N171": 2.23}, "angles_deg": {"O156–H162–N171": 137, "Hf169–N171–H162": 72, "H162–O156–Hf169": 80, "N171–Hf169–O156": 66}, "imaginary_wavenumber_per_cm": 192, "bonded_neighbours_Å": {"O138": "H150 0.99, Ga118 1.83, Ga126 1.96", "O156": "H162 1.06, Ga128 1.87, Hf169 2.25", "H162": "O156 1.06, Hf169 2.31", "Hf169": "N189 2.04, N180 2.05, N171 2.23, N198 2.63, O154 2.11, O156 2.25, H162 2.31", "N171": "C172 1.45, C170 1.45, Hf169 2.23"}, "bader_charges_e": {"O138": -1.3, "O156": -1.33, "H162": 0.59, "Hf169": 2.55, "N171": -1.25}, "gap_eV": {"r²SCAN+rVV10": 1.48, "HSE06-D3(BJ)": 2.43}, "dipole_e_Å": 0.03, "other_bonds_since_the_reactants": "Ga126–N198 and O154–Hf169 formed, and Ga126–O154 and Hf169–N198 parted"}, {"state": "the path's end", "is": "a minimum", "energy_eV": -2.63, "lengths_Å": {"H162–N171": 1.02, "Hf169–O156": 2.02, "O156–H162": 2.06, "Hf169–O138": 3.67, "Hf169–N171": 2.5}, "bonded_neighbours_Å": {"O138": "H150 1.02, Ga118 1.83, Ga126 1.95", "O156": "Ga128 1.83, Hf169 2.02", "H162": "N171 1.02", "Hf169": "O156 2.02, O154 2.08, N180 2.05, N189 2.07, N171 2.50, N198 2.73", "N171": "H162 1.02, C170 1.47, C172 1.47, Hf169 2.50"}, "bader_charges_e": {"O138": -1.31, "O156": -1.32, "H162": 0.4, "Hf169": 2.56, "N171": -1.1}, "gap_eV": {"r²SCAN+rVV10": 1.72, "HSE06-D3(BJ)": 2.67}, "dipole_e_Å": 0.22, "other_bonds_since_the_reactants": "Ga126–N198 and O154–Hf169 formed, and Ga126–O154 and Hf169–N198 parted"}, {"state": "the surface after the step", "is": "a minimum", "lengths_Å": {"Hf169–O156": 1.96, "Hf169–O138": 3.6}, "stiff_vibrations_per_cm": [2996], "bonded_neighbours_Å": {"O138": "H150 1.00, Ga118 1.83, Ga126 1.96", "O156": "Ga128 1.86, Hf169 1.96", "Hf169": "O156 1.96, O154 2.06, N189 2.03, N180 2.06, N198 2.60"}, "bader_charges_e": {"O138": -1.3, "O156": -1.29, "Hf169": 2.52}, "gap_eV": {"r²SCAN+rVV10": 1.48, "HSE06-D3(BJ)": 2.44}, "band_edges_from_the_vacuum_eV": {"r²SCAN+rVV10": {"highest_filled": -4.71, "lowest_empty": -3.24}, "HSE06-D3(BJ)": {"highest_filled": -5.33, "lowest_empty": -2.89}}, "dipole_e_Å": 0.11, "other_bonds_since_the_reactants": "Ga126–N198 and O154–Hf169 formed, and Ga126–O154 and Hf169–N198 parted"}, {"state": "the leaving gas", "is": "a molecule of C₂H₇N", "lengths_Å": {"H162–N171": 1.01}, "bonded_neighbours_Å": {"H162": "N171 1.01", "N171": "H162 1.01, C172 1.45, C170 1.45"}, "bader_charges_e": {"H162": 0.34, "N171": -1.03}, "homo_lumo_gap_eV": {"r²SCAN+rVV10": 5.15, "HSE06-D3(BJ)": 5.6}}]}, "structures": {"about": "Positions in Å of the reacting groups and the atoms that hold them, with the vacuum along +z. The slab is periodic in its plane, so two bonded atoms may be printed a cell apart. The minima and saddles are r²SCAN+rVV10's.", "the path's start": "Ga118 8.60 7.01 14.07; Ga126 8.94 4.04 15.66; Ga128 11.32 7.83 15.48; O138 8.63 5.98 15.58; H150 9.19 6.44 16.25; O154 11.89 5.21 17.82; O156 10.24 7.54 17.04; H162 9.73 8.29 17.34; Hf169 10.34 6.22 18.96; C170 8.43 7.97 20.53; N171 8.57 7.28 19.25; C172 7.44 7.62 18.42; H173 9.25 7.72 21.21; H174 8.43 9.07 20.40; H175 7.49 7.71 21.03; H176 7.32 8.72 18.31; H177 6.49 7.25 18.82; H178 7.55 7.20 17.41; C179 12.03 7.86 21.03; N180 11.84 7.45 19.66; C181 12.79 8.14 18.81; H182 11.80 8.93 21.18; H183 11.39 7.28 21.70; H184 13.07 7.72 21.36; H185 12.78 7.75 17.79; H186 13.82 8.04 19.19; H187 12.59 9.22 18.73; C188 9.08 4.85 21.54; N189 10.22 5.13 20.69; C190 11.40 4.45 21.18; H191 8.20 5.37 21.19; H192 9.27 5.16 22.58; H193 8.85 3.77 21.57; H194 12.27 4.69 20.57; H195 11.63 4.74 22.22; H196 11.28 3.36 21.18; C197 7.74 4.27 18.09; N198 9.15 4.26 17.61; C199 9.78 3.08 18.23; H200 7.18 5.08 17.62; H201 7.25 3.31 17.86; H202 7.71 4.40 19.17; H203 10.81 2.98 17.91; H204 9.78 3.19 19.32; H205 9.22 2.17 18.01", "the saddle": "Ga118 8.59 7.02 14.07; Ga126 8.93 4.05 15.65; Ga128 11.31 7.85 15.49; O138 8.64 5.98 15.58; H150 9.23 6.46 16.23; O154 11.87 5.16 17.88; O156 10.26 7.50 17.00; H162 9.64 8.07 17.64; Hf169 10.36 6.25 18.87; C170 8.78 8.80 19.99; N171 8.77 7.82 18.91; C172 7.43 7.72 18.37; H173 9.80 8.96 20.34; H174 8.38 9.76 19.65; H175 8.17 8.49 20.85; H176 7.01 8.72 18.14; H177 6.71 7.23 19.05; H178 7.43 7.15 17.44; C179 12.04 7.78 21.05; N180 11.86 7.41 19.66; C181 12.93 7.98 18.86; H182 12.06 8.87 21.18; H183 11.23 7.39 21.66; H184 12.99 7.40 21.45; H185 12.86 7.67 17.81; H186 13.92 7.67 19.23; H187 12.91 9.08 18.87; C188 8.59 5.57 21.43; N189 9.80 5.43 20.65; C190 10.77 4.60 21.33; H191 7.86 6.19 20.91; H192 8.79 6.03 22.41; H193 8.13 4.59 21.64; H194 11.69 4.50 20.73; H195 11.06 5.03 22.30; H196 10.39 3.59 21.53; C197 7.73 4.31 18.09; N198 9.14 4.29 17.61; C199 9.75 3.11 18.26; H200 7.17 5.11 17.60; H201 7.23 3.35 17.89; H202 7.70 4.47 19.17; H203 10.78 2.99 17.92; H204 9.76 3.24 19.34; H205 9.18 2.20 18.05", "the path's end": "Ga118 8.59 7.02 14.07; Ga126 8.95 4.08 15.65; Ga128 11.26 7.83 15.52; O138 8.64 6.01 15.58; H150 9.24 6.51 16.23; O154 12.02 5.30 17.96; O156 10.21 7.49 16.99; H162 9.22 8.74 18.28; Hf169 10.49 6.49 18.72; C170 8.63 9.04 20.21; N171 8.70 8.22 18.99; C172 7.37 7.98 18.42; H173 9.64 9.30 20.52; H174 8.06 9.95 20.03; H175 8.15 8.47 21.01; H176 6.81 8.91 18.27; H177 6.78 7.34 19.08; H178 7.48 7.48 17.46; C179 12.03 8.11 20.95; N180 11.86 7.76 19.56; C181 12.93 8.33 18.76; H182 12.07 9.20 21.09; H183 11.21 7.72 21.55; H184 12.97 7.71 21.36; H185 12.84 8.05 17.71; H186 13.92 7.98 19.11; H187 12.94 9.43 18.81; C188 8.53 5.78 21.29; N189 9.74 5.75 20.51; C190 10.76 4.99 21.21; H191 7.73 6.30 20.76; H192 8.68 6.28 22.26; H193 8.17 4.76 21.52; H194 11.69 4.95 20.62; H195 11.01 5.45 22.18; H196 10.46 3.95 21.40; C197 7.82 4.41 18.08; N198 9.21 4.35 17.59; C199 9.84 3.21 18.26; H200 7.27 5.22 17.61; H201 7.28 3.46 17.88; H202 7.81 4.56 19.16; H203 10.87 3.09 17.93; H204 9.86 3.38 19.34; H205 9.28 2.28 18.10"}, "notes_on_the_results": {"doubts": ["By the path's start, Ga126–N198 and O154–Hf169 formed, and Hf169–N198 parted too. The equation doesn't show that, and the energies include it.", "In the surface after the step the gas's fragment has pulled O154 away from the atoms that held it. The equation doesn't show that, and the energies include it.", "Another proposed path, which might be lower, came to nothing in DFT. The path has a hump, at which no saddle was found.", "One of the potential's lowest adsorbed complexes reacted as DFT relaxed it, by this step or another, so there may be a way with no barrier, or a deeper well before the saddle.", "This path's product lies 0.8 eV above the lowest that was found in r²SCAN+rVV10, so the rise to it is this path's alone, and the step's may be far lower."]}, "run_times": ["search for the step's paths with the learned potential PET-MAD and D3(BJ) (205 atoms): 7,092 s on 16 vCPUs (Intel Xeon).", "first guesses at the step's saddles with the learned potential PET-MAD and D3(BJ) (205 atoms): 1,301 s on 16 vCPUs (AMD EPYC).", "searches for saddles and their ends with a learned potential, and not DFT, 3 runs (205 atoms): 30 to 380 s each on one shared H100.", "turning groups about their bonds, with no energies: 4 s on 4 vCPUs (Intel Xeon).", "relaxations with a learned potential, and not DFT, 2 runs (195 to 205 atoms): 62 to 97 s each on one shared H100.", "checks of the proposed structures with the learned potential PET-MAD and D3(BJ), 2 runs (205 atoms): 151 to 595 s each on 8 vCPUs (Intel Xeon).", "r²SCAN+rVV10 relaxation in our DFT code, with the learned potential PET-MAD choosing the steps, 11 runs (168 to 205 atoms): 45 to 509 s each on 16 vCPUs (AMD EPYC, Intel Xeon).", "r²SCAN+rVV10 single point in our DFT code, with a search for lower electronic states, 14 runs (168 to 205 atoms): 80 to 322 s each on 16 vCPUs (AMD EPYC, Intel Xeon).", "r²SCAN+rVV10 relaxation of a molecule in our DFT code, with the learned potential PET-MAD choosing the steps (37 atoms): 97 s on 16 vCPUs (AMD EPYC).", "r²SCAN+rVV10 single point of a molecule in our DFT code, with a search for lower electronic states (37 atoms): 53 s on 16 vCPUs (AMD EPYC).", "r²SCAN+rVV10 search for saddles and their ends in our DFT code, with the learned potential PET-MAD choosing the steps (205 atoms): 9,750 s on 16 vCPUs (Intel Xeon).", "search for the lowest product with the learned potential PET-MAD and D3(BJ) (205 atoms): 1,416 s on 16 vCPUs (AMD EPYC).", "r²SCAN+rVV10 relaxation of a molecule in our DFT code, with the learned potential PET-MAD choosing the steps, 2 runs (10 atoms): 17 to 33 s each on 8 vCPUs (AMD EPYC).", "r²SCAN+rVV10 single point of a molecule in our DFT code, with a search for lower electronic states, 2 runs (10 atoms): 19 to 30 s each on 8 vCPUs (AMD EPYC).", "rev-vdW-DF2 single point in our DFT code, with a search for lower electronic states, 2 runs (168 to 195 atoms): 69 to 96 s each on 16 vCPUs (AMD EPYC).", "RPBE single point in our DFT code, with a search for lower electronic states, 2 runs (168 to 195 atoms): 55 to 76 s each on 16 vCPUs (AMD EPYC).", "HSE06-D3(BJ) single point in our DFT code, with a search for lower electronic states, 2 runs (168 to 195 atoms): 19 to 20 s each on one H200.", "ωB97M-V single point in our DFT code, with a search for lower electronic states (195 atoms): 39 s on one H200.", "rev-vdW-DF2 single point of a molecule in our DFT code, with a search for lower electronic states (37 atoms): 39 s on 16 vCPUs (AMD EPYC).", "RPBE single point of a molecule in our DFT code, with a search for lower electronic states (37 atoms): 22 s on 16 vCPUs (AMD EPYC).", "HSE06-D3(BJ) single point of a molecule in our DFT code, with a search for lower electronic states (37 atoms): 14 s on one H200.", "rev-vdW-DF2 single point of a molecule in our DFT code, with a search for lower electronic states (10 atoms): 20 s on 8 vCPUs (AMD EPYC).", "RPBE single point of a molecule in our DFT code, with a search for lower electronic states (10 atoms): 13 s on 8 vCPUs (AMD EPYC).", "HSE06-D3(BJ) single point of a molecule in our DFT code, with a search for lower electronic states (10 atoms): 25 s on 8 vCPUs (AMD EPYC).", "rev-vdW-DF2 single points on 4 structures in our DFT code, with a search for lower electronic states (205 atoms): 439 s on 16 vCPUs (AMD EPYC).", "RPBE single points on 4 structures in our DFT code, with a search for lower electronic states (205 atoms): 364 s on 16 vCPUs (Intel Xeon).", "HSE06-D3(BJ) single points on 4 structures in our DFT code, with a search for lower electronic states (205 atoms): 64 s on one H200.", "r²SCAN+rVV10 force constants by finite differences in our DFT code, 6 runs (37 to 205 atoms): 541 to 2,257 s each on 16 vCPUs (AMD EPYC, Intel Xeon).", "r²SCAN+rVV10 force constants by finite differences in our DFT code (10 atoms): 217 s on 8 vCPUs (AMD EPYC)."]}